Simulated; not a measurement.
{"formula": "LiTl2NbS4", "space_group": "Fddd", "property": "orbital make-up of the electronic states", "method": {"name": "r²SCAN+rVV10, with Löwdin's projections of the states", "program": "our DFT code", "known_error": "In our tests on 61 crystals, our DFT code and VASP agreed within 0.05 eV on a centre and 1 point on a share nine times in ten, but another choice of orbitals often changes a share by 10 to 60% of itself, and typically moves a centre by 0.1 eV, or by 0.3 for an early metal's d and 0.7 for a metal's p."}, "notes": ["Our DFT code projects the states on free atoms' orbitals, made orthogonal by Löwdin's method, and our own script averages over energy, so counts and shares are approximate.", "A shell's centre is the mean energy of the middle 80% of its filled states, over all its element's atoms, and its marks are the means around their 10% and 90% points. Its count includes its share of the bonds, so a formally empty shell has one too.", "Energies are from the valence-band top, and states are counted down to −17 eV. A shell may have gaps between its marks, so its centre is a mean and needn't be a level. Weight in a distant band can pull a mark far out, and the centre too.", "The shares of the highest filled and the lowest empty state are means over any states that are degenerate with them. Those within 0.3 eV can differ, since a flatter band nearby can outweigh that state.", "The rest of the states lies in shells that aren't named, such as most elements' outer s, or in no orbital, as between the atoms. Most metals' empty p shells aren't projected on, so their neighbours' counts and shares take in part of that weight.", "These states are calculated without spin–orbit coupling, which would split Tl 6p.", "The remaining notes are on the crystal's structure and ground state.", "The gap in r²SCAN+rVV10 is typically 20 to 30% too narrow, by our tests."], "structure": {"origin_choice": 2, "cell": {"a": 5.946, "b": 12.869, "c": 22.157}, "sites": [["Li", "8a", 0.125, 0.125, 0.125], ["Tl", "16g", 0.125, 0.125, 0.4482], ["Nb", "8b", 0.125, 0.125, 0.625], ["S", "32h", 0.0993, 0.2744, 0.934]], "relaxed_in": "r²SCAN+rVV10", "starting_structure": "a calculated one, made by putting other elements into a structure from the Materials Project or the Crystallography Open Database and relaxing it with the learned potential PET-OMat"}, "values": {"filled_shells": {"Tl 6s": {"electrons_per_atom": 1.9, "centre_eV": -3.77, "lower_mark_eV": -5.0, "upper_mark_eV": -0.7}, "Tl 6p": {"electrons_per_atom": 0.8, "centre_eV": null, "lower_mark_eV": null, "upper_mark_eV": -0.8}, "Nb 4d": {"electrons_per_atom": 3.9, "centre_eV": null, "lower_mark_eV": null, "upper_mark_eV": -1.3}, "S 3p": {"electrons_per_atom": 4.6, "centre_eV": -1.62, "lower_mark_eV": -3.1, "upper_mark_eV": -0.4}}, "shares_within_0.3_eV_of_the_valence_band_top_percent": {"S 3p": 81, "Tl 6s": 13, "Tl 6p": 2, "Nb 4d": 2, "the rest": 2}, "shares_within_0.3_eV_of_the_conduction_band_bottom_percent": {"Nb 4d": 53, "Tl 6p": 21, "S 3p": 18, "the rest": 7}, "shares_of_the_highest_filled_state_percent": {"S 3p": 69, "Tl 6s": 27, "Nb 4d": 1, "Tl 6p": 1, "the rest": 2}, "shares_of_the_lowest_empty_state_percent": {"Nb 4d": 48, "Tl 6p": 33, "S 3p": 15, "the rest": 4}}, "ground_state": {"method": "r²SCAN+rVV10", "program": "our DFT code", "energy_above_hull_meV_per_atom": 47, "magnetic_order": "none"}, "notes_on_the_results": {"notes": ["Part of Tl 6p lies far down, among the s bands, which pull its lower mark down to −11.6 eV, and can pull its centre too, which comes out at −3.59 eV, so neither is given as a value.", "Part of Nb 4d lies far down, among the s bands, which pull its lower mark down to −8.6 eV, and can pull its centre too, which comes out at −2.64 eV, so neither is given as a value."]}, "run_times": {"this_property": ["Our DFT code, r²SCAN+rVV10 single point with density of states (16 atoms, 5×5×5 k-mesh, 11×11×11 k-mesh for the density of states): 54 s on 16 vCPUs (Intel Xeon)."]}}